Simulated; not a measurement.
{"defect": "In in place of Hf", "place": "5.7 Å into the amorphous HfO₂ from interface 1, amorphous In₃GaZn₂O₈ under amorphous HfO₂", "stack": "amorphous HfO₂ on amorphous In₃GaZn₂O₈", "series": ["In on the Hf site of amorphous HfO₂ in a stack of amorphous HfO₂ on amorphous In₃GaZn₂O₈, by its depth at interface 1, amorphous In₃GaZn₂O₈ under amorphous HfO₂"], "model": "The clean cell has 260 atoms and is 11.0 × 11.0 Å in the plane. It repeats 14 Å of amorphous In₃GaZn₂O₈ and 12 Å of amorphous HfO₂, with no vacuum. The periodic stack has 14 Å of amorphous In₃GaZn₂O₈ and 12 Å of amorphous HfO₂, with two abrupt interfaces and no hydrogen. Both glasses were melted and quenched together, with walls to keep their cations from mixing, on the learned potential NEP89, and then annealed on the learned potential PET-MAD, while a restraint kept the layers from polarising along the normal. This one was chosen from 8 that r²SCAN relaxed, by their energies, gaps, built-in fields and odd coordinations. It was quenched as InGaZnO₄, and In then replaced half of the Ga, evenly in depth and on the sites with more neighbours. r²SCAN aged it by keeping whichever of 812 local disturbances lowered it, and relaxed its atoms and its period at a fixed area. The glass rearranged on that replacement, with atoms moving by up to 2.3 Å, so a site may have other neighbours than in the InGaZnO₄ stack. The disorder of so small a cell leaves a built-in field of about 0.4 V/nm in the amorphous In₃GaZn₂O₈, in r²SCAN. It is one model of many possible local structures.", "method": "Plane-wave PAW DFT in our DFT code, with waves that fade out about a cutoff of 510 eV and end at 561, the one k-point (¼, ¼, ¼) and 0.01 eV of Gaussian smearing. The meta-GGA r²SCAN and the screened hybrid HSE06 each relaxed all the atoms, at a fixed lattice. The learned potential PET-MAD, which knows no charge, relaxed 42 starts near this site and proposed 10 forms. Rough neutral single points, and then the relaxed states' orbitals, suggested which charges could be stable with the Fermi level between about -0.5 and 3.9 eV on HSE06's scale below. No charge past ±4 was tried, nor past ±2 in a cell that differs from the clean one only by an O atom or an added H. r²SCAN relaxed the likeliest forms, and some that were built by rule, with the charge 0 or −1. In each charge that it held, it also relaxed any new form among the lowest two that another learned potential found from those forms and 32 or more distortions. That search had two rounds, whose starts and forms are counted together, repeats included. The second had more and other distortions, and handed up to twice as many forms to r²SCAN. HSE06 relaxed the lowest of them and further starts, with the charge +1, 0 or −1. Each charge's lowest state was then solved again, in every functional, with a free spin and a search for lower electronic states. A charge counts only if it stays at the defect. Its periodic images are removed by this study's own solution of Komsa and Pasquarello's model, with a Gaussian charge and a fitted dipole between layers of calculated permittivity, lined up at the far atoms. As a check, HSE06 relaxed each state again in a cell of twice the area, without that search. A layer's band edges are calculated apart, in the same functional on a k-mesh, and lined up by the potential at its inner atoms. They are the bulk material's, and lack a thin layer's confinement, though a monolayer's are those of the lone sheet. A crystal's have r²SCAN's shift from spin–orbit coupling, which nothing else has, and a glass's lie in the tails of its bands. No energy has vibrations or temperature.", "known_errors": "Against 10 measured levels of dangling bonds at Si and SiC under SiO₂, HSE06 was 0.58 eV off on average (28% of the gap). That failed our check, as it did no better between like cases than predicting no change. On Si its +1/0 levels were on average 0.31 eV too low (28%), and its 0/−1 levels 0.13 eV too high (12%). On SiC those of a C adatom over a second-layer C, which may not be the measured centre, were 2.01 eV too high (62%). Against 46 measured levels of main-group defects in bulk crystals, placed in the middle of such stacks' channels, HSE06 gave a value for 43, and was 0.13 eV off on average (7% of the gap). That missed our marks, but beat predicting no change between like cases. Against 24 measured levels of transition metals placed likewise, HSE06 was 0.18 eV off on average (13% of the gap). That passed our check. Against 9 measured levels in insulators, which are less surely assigned, HSE06 gave a value for 7, and was 0.54 eV off on average (8% of the insulator's calculated gap), mostly too low. That missed our marks, but beat predicting no change between like cases. Against 36 measured valence offsets at insulators, HSE06 was 0.73 eV off on average (36% of their size), mostly too low. That missed our marks, but beat predicting no change between like cases. HSE06's isotropic hyperfine couplings were a median of 22% from 9 measured ones. That missed our marks, but beat predicting no change between like cases. A 4×4 k-mesh moved r²SCAN's formation energies of seven defects by up to 0.03 eV (about 1%) in a stack on Si that is 12 Å wide, and a Si vacancy's by 0.18 eV (about 5%) in one of 11 Å. The search for forms had one round unless the method says two, and it can miss a lower one, above all in a glass. After one round, a harder search put some charge over 0.1 eV lower in r²SCAN in 18 of 70 random defects, by 0.55 eV on average (19% of those formation energies) and up to 1.3. After two, a third round did so in 8 of 50 others, by 0.47 eV on average (23% of those formation energies) and up to 1.0. A state with fewer than two unpaired electrons had our DFT code's light search for lower electronic states, and its standard one lowered none of 180 such states. In 139 defects, VASP's r²SCAN levels on the same structures differed by 0.02 eV on average (0.8% of the first layer's HSE06 gap).", "notes": ["The defect may have further levels in its own layer's wider gap, since a charge whose orbital lies in the bands of amorphous In₃GaZn₂O₈ can't be kept on it here.", "A level within about 1 eV of an edge of amorphous HfO₂ may be that of a carrier which the glass traps by itself, beside the defect.", "At a level outside the gap of amorphous In₃GaZn₂O₈, one of the two charges would in time give its carrier to those bands. It stays at the defect here, since this thin cell's gap is wider or its own atoms hold it."], "conventions": "Edges, levels and orbitals count from each functional's own valence edge of amorphous In₃GaZn₂O₈, where that layer comes nearest to the defect. A formation energy has the Fermi level there, and exchanges atoms with tetragonal In and hcp Hf. A solid element has its r²SCAN structure, a dense k-mesh, and no spin unless it's Cr, Mn, Fe, Co or Ni. A hybrid's energy for a metal is a doubtful zero, as the program often warned there of an unstable state, and its search lowered Co and Ni by 0.1 to 0.3 eV an atom. Atoms keep their numbers in the clean stack. The near atoms' places count from the defect's centre, with z across the layers. Each is at its periodic image nearest that, so a bond may cross the cell's edge. An IAO charge is an atom's charge in our DFT code's intrinsic atomic orbitals. A distortion includes any shift of whole layers against each other, which so small a cell can exaggerate.", "the_site_in_the_clean_stack_in_HSE06": {"atoms": [{"atom": "Hf180", "bonds_angstrom": ["O 1.966", "O 2.045", "O 2.059", "O 2.117", "O 2.205", "O 2.320"], "iao_charge": 1.55}]}, "band_edges_eV": {"HSE06": {"amorphous In₃GaZn₂O₈": {"valence": 0.0, "conduction": 2.26}, "amorphous HfO₂": {"valence": -0.47, "conduction": 5.08}}, "HISS": {"amorphous In₃GaZn₂O₈": {"valence": 0.0, "conduction": 3.19}, "amorphous HfO₂": {"valence": -0.51, "conduction": 5.85}}, "TASK": {"amorphous In₃GaZn₂O₈": {"valence": 0.0, "conduction": 2.07}, "amorphous HfO₂": {"valence": -0.65, "conduction": 4.67}}, "r²SCAN": {"amorphous In₃GaZn₂O₈": {"valence": 0.0, "conduction": 1.18}, "amorphous HfO₂": {"valence": -0.57, "conduction": 3.88}}}, "lowest held charges as the Fermi level rises through the gap of amorphous In₃GaZn₂O₈": {"HSE06": ["−1"], "HISS": ["0", "−1"], "TASK": ["−1"], "r²SCAN": ["−1"]}, "charge_transition_levels": [{"charges": "0/−1", "eV": {"HSE06": -0.25, "HISS": 0.24, "TASK": -1.06}, "against amorphous In₃GaZn₂O₈": {"under the valence edge": ["HSE06", "TASK"], "in the gap": ["HISS"]}, "in_HSE06": {"both_charges_can_be_the_lowest": true, "note": "The two charges differ in their bonds, so the distortion and any relaxation energy include that rebonding, which may have a barrier.", "from the edges of amorphous In₃GaZn₂O₈, eV": {"over_valence": -0.25, "under_conduction": 2.51}, "from the edges of amorphous HfO₂, eV": {"over_valence": 0.22, "under_conduction": 5.33}, "at the fixed atoms of charge 0": {"vertical_level_eV": 1.06, "relaxation_energy_eV": 1.3}, "eV in a cell of twice the area": -0.29}}], "charge_states": [{"charge": "0", "formation_energy_eV": {"HSE06": 8.65, "HISS": 8.87}, "in_HSE06": {"net_spin_moment_mu_B": 1, "atoms": [{"atom": "In261", "bonds_angstrom": {"O246": 2.081, "O239": 2.141, "O199": 2.159, "O87": 2.162, "O64": 2.197, "O139": 2.338}, "iao_charge": 1.16}, {"atom": "O87", "bonds_angstrom": {"Hf142": 2.071, "In261": 2.162}, "bond_angles_degrees": [132.4], "iao_charge": -0.44, "iao_charge_in_the_clean_stack": -0.74}], "new_bonds_angstrom": {"O64–In261": 2.2, "O87–In261": 2.16, "O139–In261": 2.34, "O199–In261": 2.16, "O239–In261": 2.14, "O246–In261": 2.08}, "largest_move_of_a_host_atom_angstrom": {"within 5 Å": 0.33, "beyond": 0.12}, "hirshfeld_spins": {"O87": 0.82}, "hyperfine_couplings_MHz": [{"atom": "O87", "isotope": "O-17", "isotropic": -41.5, "principal_values": [-297.3, 85.3, 87.4]}, {"atom": "In261", "isotope": "In-115", "isotropic": -96.8, "principal_values": [-101.4, -94.9, -94.2]}, {"atom": "O92", "isotope": "O-17", "isotropic": -8.6, "principal_values": [-24.2, -0.9, -0.6]}, {"atom": "Hf142", "isotope": "Hf-177", "isotropic": -18.3, "principal_values": [-22.0, -20.8, -12.1]}], "localised_orbitals": [{"eV": 0.69, "spin": "down", "filling": 0.0, "share_on_the_near_atoms": 0.84, "largest_shares": {"O87": 0.76}}], "included_correction_for_periodic_images_eV": -0.01, "near_atoms_angstrom": {"In261": [0.0, 0.0, 0.0], "O246": [-1.31, 1.41, 0.8], "O239": [1.41, -0.67, -1.47], "O199": [-0.73, -1.76, 1.02], "O87": [1.74, 0.09, 1.28], "O64": [-1.39, -0.84, -1.48], "O139": [0.12, 1.61, -1.69], "O92": [1.03, 2.76, 0.57], "Hf146": [-0.02, -1.79, -2.76], "O217": [-3.06, -0.93, 0.85], "Hf159": [-2.11, -2.55, -0.46], "Hf167": [-0.58, 3.27, -0.5], "Hf160": [-3.31, 1.0, 0.16], "Hf170": [1.98, 1.23, -2.61], "O243": [-2.46, 2.16, -1.28], "O183": [-1.55, 0.35, 3.19], "Hf175": [-1.89, -1.54, 2.68], "Hf142": [2.48, -1.19, 2.73]}}, "change of HSE06's formation energy in a cell of twice the area, eV": 0.0}, {"charge": "−1", "formation_energy_eV": {"HSE06": 8.4, "HISS": 9.11, "r²SCAN": 7.39}, "in_HSE06": {"net_spin_moment_mu_B": 0, "atoms": [{"atom": "In261", "bonds_angstrom": {"O87": 2.019, "O246": 2.104, "O239": 2.174, "O199": 2.222, "O64": 2.265, "O139": 2.46}, "iao_charge": 1.17}, {"atom": "O129", "bonds_angstrom": {"Hf143": 2.123, "Hf171": 2.204, "Hf179": 2.254}, "bond_angles_degrees": [101.6, 103.5, 109.5], "iao_charge": -0.84, "iao_charge_in_the_clean_stack": -0.86}, {"atom": "Hf159", "bonds_angstrom": {"O131": 2.033, "O199": 2.072, "O198": 2.073, "O64": 2.122, "O140": 2.177, "O217": 2.293}, "iao_charge": 1.58, "iao_charge_in_the_clean_stack": 1.59}], "new_bonds_angstrom": {"O64–In261": 2.27, "O87–In261": 2.02, "O139–In261": 2.46, "O199–In261": 2.22, "O239–In261": 2.17, "O246–In261": 2.1}, "broken_bonds_angstrom": {"O129–Hf159": 2.83}, "largest_move_of_a_host_atom_angstrom": {"within 5 Å": 0.19, "beyond": 0.2}, "included_correction_for_periodic_images_eV": 0.06, "near_atoms_angstrom": {"In261": [0.1, 0.0, 0.12], "O246": [-1.3, 1.41, 0.8], "O64": [-1.35, -0.81, -1.42], "O239": [1.42, -0.64, -1.49], "O87": [1.57, -0.03, 1.5], "O199": [-0.77, -1.82, 1.06], "O139": [0.13, 1.64, -1.71], "O92": [1.05, 2.8, 0.55], "Hf146": [-0.02, -1.76, -2.72], "Hf159": [-2.07, -2.52, -0.39], "O217": [-3.06, -0.9, 0.89], "Hf167": [-0.56, 3.28, -0.5], "Hf160": [-3.28, 1.02, 0.17], "Hf170": [1.99, 1.25, -2.6], "O243": [-2.44, 2.17, -1.28], "O183": [-1.57, 0.37, 3.21], "Hf175": [-1.9, -1.52, 2.71], "O198": [-0.49, -3.3, -1.48], "O131": [-2.15, -4.24, 0.69], "O140": [-4.19, -2.91, -0.12], "O129": [-3.47, -2.9, -2.82], "Hf171": [-4.47, -0.98, -3.23], "Hf143": [-2.72, -3.71, -4.63], "Hf179": [-5.18, -4.3, -2.38]}}, "change of HSE06's formation energy in a cell of twice the area, eV": -0.04, "higher_forms_without_the_electronic_search": {"HSE06": [{"eV_higher": 0.15, "net_spin_moment_mu_B": 0, "new_bonds_angstrom": {"O64–In261": 2.35, "O87–Hf177": 2.09, "O87–In261": 2.21, "O139–In261": 2.27, "Hf142–O199": 2.14, "O199–In261": 2.14, "O239–In261": 2.25, "O246–In261": 2.11}, "broken_bonds_angstrom": {"Hf159–O199": 3.92, "Hf172–O201": 3.01, "Hf177–O214": 3.3, "Hf178–O252": 2.91}}]}}], "to_add_to_HSE06's_formation_energies_eV": {"with Hf from amorphous HfO₂ that is in equilibrium with the element O": -10.39}, "charges_tried_and_not_held": {"HSE06": {"+1": "the charge or a change of bonds went elsewhere in the stack"}, "r²SCAN": {"0": "the charge or a change of bonds went elsewhere in the stack"}}, "agreement_of_the_functionals": {"formation_energies_of_one_sign": "2 of 2"}, "run_times": ["r²SCAN relaxation in our DFT code, 9 runs (260 atoms): 135 to 5,009 s each on 16 vCPUs (AMD EPYC, Intel Xeon, Intel Xeon 6975P-C).", "search of the defect's forms with the learned potential PET-MAD, 2 runs (260 atoms): 165 to 213 s each on 16 vCPUs (AMD EPYC).", "r²SCAN single point with a search for lower states in our DFT code, 2 runs (260 atoms): 209 to 217 s each on 32 vCPUs (AMD EPYC).", "r²SCAN rough single points on the proposed forms in our DFT code, 2 runs (260 atoms): 160 to 280 s each on 16 vCPUs (Intel Xeon).", "r²SCAN relaxation in our DFT code (260 atoms): 35 s on one H100.", "relaxations with a learned potential, and not DFT, 2 runs (260 atoms): 8 to 10 s each on one shared H100.", "HSE06 relaxation in our DFT code (260 atoms): 35 s on one H200.", "HSE06 single point with a search for lower states in our DFT code (260 atoms): 1,199 s on 32 vCPUs (AMD EPYC).", "HSE06 relaxation in our DFT code, 2 runs (260 atoms): 390 to 402 s each on 32 vCPUs (AMD EPYC).", "HSE06 relaxation in our DFT code, 5 runs (260 to 520 atoms): 41 to 192 s each on one H100.", "HSE06 single point with a search for lower states in our DFT code, 3 runs (260 atoms): 64 to 117 s each on one H100.", "HISS single point with a search for lower states in our DFT code, 2 runs (260 atoms): 84 to 166 s each on one H100.", "HISS single point with a search for lower states in our DFT code (260 atoms): 1,479 s on 32 vCPUs (AMD EPYC).", "TASK single point with a search for lower states in our DFT code, 2 runs (260 atoms): 19 to 26 s each on one H100.", "TASK single point with a search for lower states in our DFT code (260 atoms): 177 s on 32 vCPUs (AMD EPYC)."]}